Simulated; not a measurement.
{"material": "amorphous Ti₀.₆Hf₀.₄O₂ on 4H-SiC", "family": "amorphous insulators on GaN and silicon carbide", "design": {"channel": "4H-SiC", "host": "Ti", "guest": "Hf", "share": 0.4, "nitrogen": 0}, "what": "one periodic stack of amorphous Ti₀.₆Hf₀.₄O₂ and 4H-SiC(0001), with two interfaces", "formula": "Hf13Ti19C120H24O76Si120", "method": "Quenched from the melt with the learned potential PET-MAD, and partly relaxed in r²SCAN with the channel's inner planes held. The barriers use this stack's line-up, HSE06 edges for the channel, and dielectric-dependent PBE0 edges for the vibrating glass. The channel is two mirrored halves, whose backs are capped with hydrogen and face each other across a gap.", "check_against_measurements": {"summary": "Barriers for holes were compared with 18 photoemission values from three groups, mostly of simple oxides on GaN. A change of insulator within one group's values was 0.63 eV off, against 1.03 eV for predicting no change, but among the metal oxides alone it was hardly better than predicting no change. Barriers for electrons failed the same check (1.6 eV off, no better than no change), and oxynitrides, the interface's own dipole and the other properties are unchecked.", "properties": {"barrier for holes": {"bar": "missed, with an error in a change of 0.63 eV, where 0.5 was allowed and predicting no change gives 1.03", "least_change_taken_as_resolved": "0.65 eV"}}, "failed": {"barrier for electrons": "an error in a change of 1.63 eV, against a bar of 0.50 and 1.60 for predicting no change"}}, "known_limit": "Against 12 measured cases on GaN and SiC, ten of this method's conduction edges were within about 0.8 eV, as often high as low. MgO's was about 3 eV too low, and that of an oxide of Al and Ti 1.5 eV too high. So a change in the barrier for electrons between insulators was no better than predicting none.", "caveats": ["By our own rule, a cell is partly crystallised if its cations' strongest Bragg peak is over half a perfect crystal's. Glassy ones have 0.15 to 0.4 of it, and some lie between.", "The hybrid's gaps of these glasses can miss those of real films by about 2 eV either way. Silica's is 9.9 eV against a measured 8.9 (Afanas'ev and Stesmans, 2000), and MgO's barriers on GaN are 2.3 eV for holes and 0.1 for electrons, against a measured 1.2 and 2.8 (Supardan and colleagues, 2019)."], "quench_ps": 13.8, "partly_crystallised": false, "strongest_bragg_peak_of_the_cations": 0.239, "barriers_ev": {"electrons": -0.075, "holes": 1.851}, "r2scan_gap_at_one_k_point_ev": 1.828, "largest_force_left_ev_angstrom": 0.104, "structure_from_learned_potential": {"lattice_angstrom": [[9.228, 5.328, 0.0], [-9.228, 5.328, 0.0], [0.0, 0.0, 43.424]], "sites_fractional": [["Si", 0.0015, 0.4984, 0.6298], ["Si", 0.1748, 0.8364, 0.6335], ["Si", 0.992, 0.9979, 0.6335], ["Si", 0.1654, 0.3353, 0.6321], ["Si", 0.3327, 0.6637, 0.6307], ["Si", 0.3321, 0.163, 0.6308], ["Si", 0.4993, 0.4987, 0.6312], ["Si", 0.6643, 0.8342, 0.6314], ["Si", 0.5032, 0.0044, 0.6304], ["Si", 0.6657, 0.3332, 0.6304], ["Si", 0.8372, 0.6649, 0.6335], ["Si", 0.8328, 0.1689, 0.6274], ["C", 0.168, 0.668, 0.617], ["C", 0.3347, 0.9994, 0.6162], ["C", 0.163, 0.1648, 0.6188], ["C", 0.3336, 0.4988, 0.6163], ["C", 0.4983, 0.8333, 0.617], ["C", 0.4988, 0.3325, 0.6163], ["C", 0.6692, 0.6674, 0.6183], ["C", 0.8303, 0.9986, 0.6161], ["C", 0.6658, 0.1687, 0.6149], ["C", 0.8337, 0.4994, 0.6167], ["C", 0.0032, 0.8346, 0.6194], ["C", 0.0016, 0.3337, 0.6152], ["Si", 0.1671, 0.6675, 0.5734], ["Si", 0.3332, 0.9995, 0.5731], ["Si", 0.1655, 0.1661, 0.5741], ["Si", 0.3332, 0.4995, 0.5731], ["Si", 0.4996, 0.8332, 0.5733], ["Si", 0.4997, 0.3332, 0.5731], ["Si", 0.6675, 0.6668, 0.5739], ["Si", 0.8329, 0.9991, 0.5729], ["Si", 0.666, 0.1671, 0.5723], ["Si", 0.8332, 0.5, 0.5733], ["Si", 0.0009, 0.8337, 0.5745], ["Si", 0.0008, 0.3337, 0.5725], ["C", 0.1667, 0.5, 0.5587], ["C", 0.3333, 0.8333, 0.5587], ["C", 0.1667, 1.0, 0.5587], ["C", 0.3333, 0.3333, 0.5587], ["C", 0.5, 0.6667, 0.5587], ["C", 0.5, 0.1667, 0.5587], ["C", 0.6667, 0.5, 0.5587], ["C", 0.8333, 0.8333, 0.5587], ["C", 0.6667, 1.0, 0.5587], ["C", 0.8333, 0.3333, 0.5587], ["C", 0.0, 0.6667, 0.5587], ["C", 0.0, 0.1667, 0.5587], ["Si", 0.1667, 0.5, 0.5151], ["Si", 0.3333, 0.8333, 0.5151], ["Si", 0.1667, 1.0, 0.5151], ["Si", 0.3333, 0.3333, 0.5151], ["Si", 0.5, 0.6667, 0.5151], ["Si", 0.5, 0.1667, 0.5151], ["Si", 0.6667, 0.5, 0.5151], ["Si", 0.8333, 0.8333, 0.5151], ["Si", 0.6667, 1.0, 0.5151], ["Si", 0.8333, 0.3333, 0.5151], ["Si", 0.0, 0.6667, 0.5151], ["Si", 0.0, 0.1667, 0.5151], ["C", 0.1667, 0.6667, 0.5006], ["C", 0.3333, 0.0, 0.5006], ["C", 0.1667, 0.1667, 0.5006], ["C", 0.3333, 0.5, 0.5006], ["C", 0.5, 0.8333, 0.5006], ["C", 0.5, 0.3333, 0.5006], ["C", 0.6667, 0.6667, 0.5006], ["C", 0.8333, 0.0, 0.5006], ["C", 0.6667, 0.1667, 0.5006], ["C", 0.8333, 0.5, 0.5006], ["C", 0.0, 0.8333, 0.5006], ["C", 0.0, 0.3333, 0.5006], ["Si", 0.1667, 0.6667, 0.4571], ["Si", 0.3333, 0.0, 0.4571], ["Si", 0.1667, 0.1667, 0.4571], ["Si", 0.3333, 0.5, 0.4571], ["Si", 0.5, 0.8333, 0.4571], ["Si", 0.5, 0.3333, 0.4571], ["Si", 0.6667, 0.6667, 0.4571], ["Si", 0.8333, 0.0, 0.4571], ["Si", 0.6667, 0.1667, 0.4571], ["Si", 0.8333, 0.5, 0.4571], ["Si", 0.0, 0.8333, 0.4571], ["Si", 0.0, 0.3333, 0.4571], ["C", 1.0, 0.5, 0.4428], ["C", 0.1667, 0.8333, 0.4428], ["C", 0.0, 0.0, 0.4428], ["C", 0.1667, 0.3333, 0.4428], ["C", 0.3333, 0.6667, 0.4428], ["C", 0.3333, 0.1667, 0.4428], ["C", 0.5, 0.5, 0.4428], ["C", 0.6667, 0.8333, 0.4428], ["C", 0.5, 1.0, 0.4428], ["C", 0.6667, 0.3333, 0.4428], ["C", 0.8333, 0.6667, 0.4428], ["C", 0.8333, 0.1667, 0.4428], ["Si", 1.0, 0.5, 0.3992], ["Si", 0.1667, 0.8333, 0.3992], ["Si", 0.0, 0.0, 0.3992], ["Si", 0.1667, 0.3333, 0.3992], ["Si", 0.3333, 0.6667, 0.3992], ["Si", 0.3333, 0.1667, 0.3992], ["Si", 0.5, 0.5, 0.3992], ["Si", 0.6667, 0.8333, 0.3992], ["Si", 0.5, 1.0, 0.3992], ["Si", 0.6667, 0.3333, 0.3992], ["Si", 0.8333, 0.6667, 0.3992], ["Si", 0.8333, 0.1667, 0.3992], ["C", 0.1667, 0.6667, 0.3846], ["C", 0.3333, 0.0, 0.3846], ["C", 0.1667, 0.1667, 0.3846], ["C", 0.3333, 0.5, 0.3846], ["C", 0.5, 0.8333, 0.3846], ["C", 0.5, 0.3333, 0.3846], ["C", 0.6667, 0.6667, 0.3846], ["C", 0.8333, 0.0, 0.3846], ["C", 0.6667, 0.1667, 0.3846], ["C", 0.8333, 0.5, 0.3846], ["C", 0.0, 0.8333, 0.3846], ["C", 0.0, 0.3333, 0.3846], ["H", 0.1667, 0.6667, 0.36], ["H", 0.3333, 0.0, 0.36], ["H", 0.1667, 0.1667, 0.36], ["H", 0.3333, 0.5, 0.36], ["H", 0.5, 0.8333, 0.36], ["H", 0.5, 0.3333, 0.36], ["H", 0.6667, 0.6667, 0.36], ["H", 0.8333, 0.0, 0.36], ["H", 0.6667, 0.1667, 0.36], ["H", 0.8333, 0.5, 0.36], ["H", 0.0, 0.8333, 0.36], ["H", 0.0, 0.3333, 0.36], ["Si", 0.0021, 0.5082, 0.9985], ["Si", 0.162, 0.8364, 0.9999], ["Si", 0.9986, 0.0073, 0.0001], ["Si", 0.1705, 0.3424, 0.0004], ["Si", 0.3341, 0.6726, 0.0004], ["Si", 0.3282, 0.1697, 0.9987], ["Si", 0.4985, 0.5039, 0.0005], ["Si", 0.6696, 0.8397, 0.9986], ["Si", 0.4972, 0.0042, 0.9987], ["Si", 0.6686, 0.3407, 0.0022], ["Si", 0.8315, 0.6695, 0.9993], ["Si", 0.8287, 0.1695, 0.9989], ["C", 0.1667, 0.6716, 0.0144], ["C", 0.3305, 0.0032, 0.0133], ["C", 0.1652, 0.1721, 0.0148], ["C", 0.3349, 0.5059, 0.0153], ["C", 0.5022, 0.8396, 0.0134], ["C", 0.4979, 0.336, 0.0141], ["C", 0.6662, 0.6705, 0.0138], ["C", 0.8324, 0.0056, 0.0143], ["C", 0.6644, 0.1705, 0.0145], ["C", 0.8359, 0.5064, 0.0148], ["C", 0.9961, 0.8377, 0.014], ["C", 0.9988, 0.3381, 0.0125], ["Si", 0.1665, 0.6673, 0.0578], ["Si", 0.3329, 0.0005, 0.0574], ["Si", 0.1663, 0.1674, 0.058], ["Si", 0.3337, 0.5009, 0.0583], ["Si", 0.5007, 0.8347, 0.0574], ["Si", 0.4991, 0.3334, 0.0579], ["Si", 0.6668, 0.6676, 0.0577], ["Si", 0.8331, 0.001, 0.0578], ["Si", 0.6662, 0.1668, 0.0579], ["Si", 0.8344, 0.5015, 0.0581], ["Si", 0.9991, 0.834, 0.0577], ["Si", 0.9995, 0.3341, 0.0572], ["C", 0.1667, 0.5, 0.0724], ["C", 0.3333, 0.8333, 0.0724], ["C", 0.1667, 1.0, 0.0724], ["C", 0.3333, 0.3333, 0.0724], ["C", 0.5, 0.6667, 0.0724], ["C", 0.5, 0.1667, 0.0724], ["C", 0.6667, 0.5, 0.0724], ["C", 0.8333, 0.8333, 0.0724], ["C", 0.6667, 1.0, 0.0724], ["C", 0.8333, 0.3333, 0.0724], ["C", 0.0, 0.6667, 0.0724], ["C", 0.0, 0.1667, 0.0724], ["Si", 0.1667, 0.5, 0.116], ["Si", 0.3333, 0.8333, 0.116], ["Si", 0.1667, 1.0, 0.116], ["Si", 0.3333, 0.3333, 0.116], ["Si", 0.5, 0.6667, 0.116], ["Si", 0.5, 0.1667, 0.116], ["Si", 0.6667, 0.5, 0.116], ["Si", 0.8333, 0.8333, 0.116], ["Si", 0.6667, 1.0, 0.116], ["Si", 0.8333, 0.3333, 0.116], ["Si", 0.0, 0.6667, 0.116], ["Si", 0.0, 0.1667, 0.116], ["C", 0.1667, 0.6667, 0.1305], ["C", 0.3333, 0.0, 0.1305], ["C", 0.1667, 0.1667, 0.1305], ["C", 0.3333, 0.5, 0.1305], ["C", 0.5, 0.8333, 0.1305], ["C", 0.5, 0.3333, 0.1305], ["C", 0.6667, 0.6667, 0.1305], ["C", 0.8333, 0.0, 0.1305], ["C", 0.6667, 0.1667, 0.1305], ["C", 0.8333, 0.5, 0.1305], ["C", 0.0, 0.8333, 0.1305], ["C", 0.0, 0.3333, 0.1305], ["Si", 0.1667, 0.6667, 0.174], ["Si", 0.3333, 0.0, 0.174], ["Si", 0.1667, 0.1667, 0.174], ["Si", 0.3333, 0.5, 0.174], ["Si", 0.5, 0.8333, 0.174], ["Si", 0.5, 0.3333, 0.174], ["Si", 0.6667, 0.6667, 0.174], ["Si", 0.8333, 0.0, 0.174], ["Si", 0.6667, 0.1667, 0.174], ["Si", 0.8333, 0.5, 0.174], ["Si", 0.0, 0.8333, 0.174], ["Si", 0.0, 0.3333, 0.174], ["C", 1.0, 0.5, 0.1883], ["C", 0.1667, 0.8333, 0.1883], ["C", 0.0, 0.0, 0.1883], ["C", 0.1667, 0.3333, 0.1883], ["C", 0.3333, 0.6667, 0.1883], ["C", 0.3333, 0.1667, 0.1883], ["C", 0.5, 0.5, 0.1883], ["C", 0.6667, 0.8333, 0.1883], ["C", 0.5, 1.0, 0.1883], ["C", 0.6667, 0.3333, 0.1883], ["C", 0.8333, 0.6667, 0.1883], ["C", 0.8333, 0.1667, 0.1883], ["Si", 1.0, 0.5, 0.2319], ["Si", 0.1667, 0.8333, 0.2319], ["Si", 0.0, 0.0, 0.2319], ["Si", 0.1667, 0.3333, 0.2319], ["Si", 0.3333, 0.6667, 0.2319], ["Si", 0.3333, 0.1667, 0.2319], ["Si", 0.5, 0.5, 0.2319], ["Si", 0.6667, 0.8333, 0.2319], ["Si", 0.5, 1.0, 0.2319], ["Si", 0.6667, 0.3333, 0.2319], ["Si", 0.8333, 0.6667, 0.2319], ["Si", 0.8333, 0.1667, 0.2319], ["C", 0.1667, 0.6667, 0.2465], ["C", 0.3333, 0.0, 0.2465], ["C", 0.1667, 0.1667, 0.2465], ["C", 0.3333, 0.5, 0.2465], ["C", 0.5, 0.8333, 0.2465], ["C", 0.5, 0.3333, 0.2465], ["C", 0.6667, 0.6667, 0.2465], ["C", 0.8333, 0.0, 0.2465], ["C", 0.6667, 0.1667, 0.2465], ["C", 0.8333, 0.5, 0.2465], ["C", 0.0, 0.8333, 0.2465], ["C", 0.0, 0.3333, 0.2465], ["H", 0.1667, 0.6667, 0.2711], ["H", 0.3333, 0.0, 0.2711], ["H", 0.1667, 0.1667, 0.2711], ["H", 0.3333, 0.5, 0.2711], ["H", 0.5, 0.8333, 0.2711], ["H", 0.5, 0.3333, 0.2711], ["H", 0.6667, 0.6667, 0.2711], ["H", 0.8333, 0.0, 0.2711], ["H", 0.6667, 0.1667, 0.2711], ["H", 0.8333, 0.5, 0.2711], ["H", 0.0, 0.8333, 0.2711], ["H", 0.0, 0.3333, 0.2711], ["O", 0.5032, 0.0139, 0.7812], ["O", 0.3844, 0.6943, 0.8982], ["O", 0.6139, 0.4187, 0.8616], ["Hf", 0.502, 0.0077, 0.828], ["Ti", 0.8174, 0.9398, 0.7023], ["Ti", 0.695, 0.1695, 0.6924], ["O", 0.2793, 0.8891, 0.8181], ["O", 0.0409, 0.6942, 0.786], ["Hf", 0.5608, 0.7494, 0.8745], ["Hf", 0.6506, 0.1843, 0.9375], ["Ti", 0.5424, 0.1778, 0.7614], ["O", 0.9332, 0.9522, 0.7334], ["O", 0.3355, 0.6692, 0.9633], ["O", 0.4664, 0.7973, 0.8378], ["O", 0.6664, 0.75, 0.7206], ["O", 0.7392, 0.2191, 0.8963], ["O", 0.8259, 0.6535, 0.9608], ["O", 0.3339, 0.6504, 0.6686], ["O", 0.1069, 0.9097, 0.8585], ["Ti", 0.3486, 0.9429, 0.7028], ["Ti", 0.0481, 0.4682, 0.8307], ["O", 0.443, 0.2521, 0.7764], ["O", 0.3853, 0.4501, 0.7839], ["Hf", 0.4026, 0.628, 0.8059], ["Hf", 0.8962, 0.2713, 0.7538], ["Hf", 0.914, 0.5535, 0.7021], ["O", 0.8219, 0.1751, 0.6646], ["O", 0.6924, 0.8494, 0.9612], ["O", 0.1026, 0.5943, 0.7188], ["O", 0.8053, 0.1614, 0.9611], ["O", 0.113, 0.6372, 0.8494], ["O", 0.986, 0.3271, 0.8608], ["Ti", 0.7304, 0.7326, 0.8157], ["Ti", 0.013, 0.6771, 0.9369], ["Hf", 0.1614, 0.1915, 0.9348], ["O", 0.1607, 0.3543, 0.6691], ["O", 0.3345, 0.2902, 0.8444], ["O", 0.8923, 0.8606, 0.9065], ["Ti", 0.4847, 0.7107, 0.7002], ["Hf", 0.653, 0.5008, 0.9312], ["O", 0.5005, 0.0179, 0.961], ["O", 0.9977, 0.0228, 0.9619], ["O", 0.1341, 0.8228, 0.9627], ["O", 0.2089, 0.849, 0.6712], ["O", 0.3498, 0.5457, 0.7205], ["O", 0.4418, 0.8424, 0.7135], ["O", 0.1461, 0.1724, 0.7762], ["O", 0.2332, 0.3871, 0.9058], ["O", 0.1332, 0.7489, 0.9045], ["Ti", 0.2374, 0.82, 0.7789], ["O", 0.0068, 0.5296, 0.9606], ["O", 0.7502, 0.8593, 0.8469], ["O", 0.2618, 0.9191, 0.7394], ["O", 0.2245, 0.4653, 0.8313], ["O", 0.7645, 0.0755, 0.7185], ["O", 0.9908, 0.0912, 0.8561], ["Ti", 0.8771, 0.5258, 0.7851], ["O", 0.9983, 0.4296, 0.7862], ["O", 0.9052, 0.8594, 0.7977], ["O", 0.8586, 0.1021, 0.7783], ["O", 0.307, 0.1712, 0.9617], ["Ti", 0.1728, 0.4869, 0.6996], ["O", 0.5011, 0.5062, 0.9621], ["O", 0.694, 0.9454, 0.8989], ["Hf", 0.4295, 0.205, 0.8753], ["O", 0.6528, 0.8364, 0.6694], ["O", 0.825, 0.3417, 0.7144], ["O", 0.192, 0.3595, 0.9627], ["Ti", 0.8285, 0.9637, 0.9303], ["O", 0.7032, 0.5465, 0.7938], ["O", 0.8379, 0.5503, 0.907], ["O", 0.8504, 0.652, 0.6708], ["O", 0.5202, 0.0256, 0.6682], ["O", 0.7338, 0.3138, 0.7695], ["Ti", 0.8203, 0.1356, 0.8737], ["O", 0.7111, 0.092, 0.841], ["O", 0.6122, 0.7224, 0.7827], ["O", 0.0935, 0.3387, 0.7332], ["O", 0.8549, 0.4587, 0.8277], ["O", 0.4958, 0.4883, 0.6688], ["O", 0.5761, 0.4636, 0.731], ["O", 0.538, 0.5947, 0.8369], ["Ti", 0.9355, 0.8998, 0.8657], ["O", 0.2368, 0.1585, 0.8947], ["O", 0.3421, 0.1563, 0.6681], ["O", 0.565, 0.6008, 0.907], ["Hf", 0.501, 0.3807, 0.8146], ["O", 0.6599, 0.3285, 0.6689], ["Ti", 0.2089, 0.8244, 0.8662], ["Ti", 0.2566, 0.3283, 0.752], ["Hf", 0.4763, 0.323, 0.6952], ["O", 0.5103, 0.2008, 0.8306], ["O", 0.5407, 0.289, 0.9154], ["Hf", 0.369, 0.5612, 0.9309], ["O", 0.6798, 0.354, 0.964], ["O", 0.3022, 0.6962, 0.7782], ["O", 0.5166, 0.1528, 0.7174], ["O", 0.9643, 0.142, 0.9135], ["O", 0.0117, 0.4987, 0.6671], ["O", 0.8408, 0.692, 0.8498], ["O", 0.9527, 0.9878, 0.6706], ["Hf", 0.1654, 0.2893, 0.8647], ["Ti", 0.6829, 0.6245, 0.75], ["O", 0.8497, 0.6111, 0.7427], ["Ti", 0.805, 0.5208, 0.8638], ["Ti", 0.9652, 0.0172, 0.7734], ["O", 0.3016, 0.2544, 0.7212], ["O", 0.3988, 0.9987, 0.8726]]}, "structure_after_r2scan": {"lattice_angstrom": [[9.228, 5.328, 0.0], [-9.228, 5.328, 0.0], [0.0, 0.0, 43.424]], "sites_fractional": [["Si", 0.0028, 0.4964, 0.6299], ["Si", 0.1763, 0.8347, 0.6334], ["Si", 0.9934, 0.996, 0.6333], ["Si", 0.1662, 0.3328, 0.6317], ["Si", 0.3333, 0.6612, 0.6308], ["Si", 0.3329, 0.1616, 0.6307], ["Si", 0.5007, 0.4971, 0.6314], ["Si", 0.6656, 0.8317, 0.6314], ["Si", 0.5041, 0.0018, 0.6301], ["Si", 0.6673, 0.3313, 0.6304], ["Si", 0.839, 0.663, 0.6337], ["Si", 0.8342, 0.1669, 0.6273], ["C", 0.1689, 0.6661, 0.6171], ["C", 0.3359, 0.9983, 0.6162], ["C", 0.1639, 0.163, 0.6186], ["C", 0.3348, 0.4971, 0.6164], ["C", 0.4992, 0.8309, 0.6172], ["C", 0.5001, 0.3313, 0.6166], ["C", 0.6705, 0.6655, 0.6185], ["C", 0.8313, 0.9968, 0.6162], ["C", 0.6671, 0.1669, 0.6149], ["C", 0.835, 0.4977, 0.6169], ["C", 0.0044, 0.8331, 0.6195], ["C", 0.0025, 0.332, 0.6151], ["Si", 0.1672, 0.6671, 0.5734], ["Si", 0.3334, 0.9993, 0.5731], ["Si", 0.1656, 0.1658, 0.574], ["Si", 0.3335, 0.4992, 0.5732], ["Si", 0.4996, 0.8327, 0.5733], ["Si", 0.5, 0.3331, 0.5732], ["Si", 0.6677, 0.6664, 0.574], ["Si", 0.8329, 0.9988, 0.5729], ["Si", 0.6661, 0.1669, 0.5723], ["Si", 0.8334, 0.4996, 0.5733], ["Si", 0.0011, 0.8334, 0.5745], ["Si", 0.0008, 0.3334, 0.5724], ["C", 0.1667, 0.5, 0.5587], ["C", 0.3333, 0.8333, 0.5587], ["C", 0.1667, 1.0, 0.5587], ["C", 0.3333, 0.3333, 0.5587], ["C", 0.5, 0.6667, 0.5587], ["C", 0.5, 0.1667, 0.5587], ["C", 0.6667, 0.5, 0.5587], ["C", 0.8333, 0.8333, 0.5587], ["C", 0.6667, 1.0, 0.5587], ["C", 0.8333, 0.3333, 0.5587], ["C", 0.0, 0.6667, 0.5587], ["C", 0.0, 0.1667, 0.5587], ["Si", 0.1667, 0.5, 0.5151], ["Si", 0.3333, 0.8333, 0.5151], ["Si", 0.1667, 1.0, 0.5151], ["Si", 0.3333, 0.3333, 0.5151], ["Si", 0.5, 0.6667, 0.5151], ["Si", 0.5, 0.1667, 0.5151], ["Si", 0.6667, 0.5, 0.5151], ["Si", 0.8333, 0.8333, 0.5151], ["Si", 0.6667, 1.0, 0.5151], ["Si", 0.8333, 0.3333, 0.5151], ["Si", 0.0, 0.6667, 0.5151], ["Si", 0.0, 0.1667, 0.5151], ["C", 0.1667, 0.6667, 0.5006], ["C", 0.3333, 0.0, 0.5006], ["C", 0.1667, 0.1667, 0.5006], ["C", 0.3333, 0.5, 0.5006], ["C", 0.5, 0.8333, 0.5006], ["C", 0.5, 0.3333, 0.5006], ["C", 0.6667, 0.6667, 0.5006], ["C", 0.8333, 0.0, 0.5006], ["C", 0.6667, 0.1667, 0.5006], ["C", 0.8333, 0.5, 0.5006], ["C", 0.0, 0.8333, 0.5006], ["C", 0.0, 0.3333, 0.5006], ["Si", 0.1667, 0.6667, 0.4571], ["Si", 0.3333, 0.0, 0.4571], ["Si", 0.1667, 0.1667, 0.4571], ["Si", 0.3333, 0.5, 0.4571], ["Si", 0.5, 0.8333, 0.4571], ["Si", 0.5, 0.3333, 0.4571], ["Si", 0.6667, 0.6667, 0.4571], ["Si", 0.8333, 0.0, 0.4571], ["Si", 0.6667, 0.1667, 0.4571], ["Si", 0.8333, 0.5, 0.4571], ["Si", 0.0, 0.8333, 0.4571], ["Si", 0.0, 0.3333, 0.4571], ["C", 1.0, 0.5, 0.4428], ["C", 0.1667, 0.8333, 0.4428], ["C", 0.0, 0.0, 0.4428], ["C", 0.1667, 0.3333, 0.4428], ["C", 0.3333, 0.6667, 0.4428], ["C", 0.3333, 0.1667, 0.4428], ["C", 0.5, 0.5, 0.4428], ["C", 0.6667, 0.8333, 0.4428], ["C", 0.5, 1.0, 0.4428], ["C", 0.6667, 0.3333, 0.4428], ["C", 0.8333, 0.6667, 0.4428], ["C", 0.8333, 0.1667, 0.4428], ["Si", 1.0, 0.5, 0.3992], ["Si", 0.1667, 0.8333, 0.3992], ["Si", 0.0, 0.0, 0.3992], ["Si", 0.1667, 0.3333, 0.3992], ["Si", 0.3333, 0.6667, 0.3992], ["Si", 0.3333, 0.1667, 0.3992], ["Si", 0.5, 0.5, 0.3992], ["Si", 0.6667, 0.8333, 0.3992], ["Si", 0.5, 1.0, 0.3992], ["Si", 0.6667, 0.3333, 0.3992], ["Si", 0.8333, 0.6667, 0.3992], ["Si", 0.8333, 0.1667, 0.3992], ["C", 0.1667, 0.6667, 0.3846], ["C", 0.3333, 0.0, 0.3846], ["C", 0.1667, 0.1667, 0.3846], ["C", 0.3333, 0.5, 0.3846], ["C", 0.5, 0.8333, 0.3846], ["C", 0.5, 0.3333, 0.3846], ["C", 0.6667, 0.6667, 0.3846], ["C", 0.8333, 0.0, 0.3846], ["C", 0.6667, 0.1667, 0.3846], ["C", 0.8333, 0.5, 0.3846], ["C", 0.0, 0.8333, 0.3846], ["C", 0.0, 0.3333, 0.3846], ["H", 0.1667, 0.6667, 0.36], ["H", 0.3333, 0.0, 0.36], ["H", 0.1667, 0.1667, 0.36], ["H", 0.3333, 0.5, 0.36], ["H", 0.5, 0.8333, 0.36], ["H", 0.5, 0.3333, 0.36], ["H", 0.6667, 0.6667, 0.36], ["H", 0.8333, 0.0, 0.36], ["H", 0.6667, 0.1667, 0.36], ["H", 0.8333, 0.5, 0.36], ["H", 0.0, 0.8333, 0.36], ["H", 0.0, 0.3333, 0.36], ["Si", 0.0002, 0.5029, 0.0003], ["Si", 0.1606, 0.8321, 0.9999], ["Si", 0.9986, 0.0037, 0.0004], ["Si", 0.1693, 0.3385, 0.0002], ["Si", 0.3336, 0.6686, 0.9999], ["Si", 0.3285, 0.1666, 0.9992], ["Si", 0.4972, 0.5005, 0.0004], ["Si", 0.6706, 0.8369, 0.9986], ["Si", 0.4975, 0.001, 0.9988], ["Si", 0.6673, 0.3366, 0.0024], ["Si", 0.8295, 0.6647, 0.9998], ["Si", 0.83, 0.1683, 0.9995], ["C", 0.1669, 0.6687, 0.0144], ["C", 0.3299, 0.9995, 0.0131], ["C", 0.165, 0.1691, 0.0148], ["C", 0.3337, 0.5028, 0.0151], ["C", 0.5019, 0.8361, 0.013], ["C", 0.4976, 0.3336, 0.0142], ["C", 0.665, 0.6674, 0.0138], ["C", 0.8327, 0.0033, 0.0143], ["C", 0.6642, 0.1676, 0.0148], ["C", 0.8341, 0.5024, 0.0153], ["C", 0.9953, 0.8342, 0.014], ["C", 0.9994, 0.335, 0.0133], ["Si", 0.1668, 0.667, 0.0578], ["Si", 0.3326, 0.9997, 0.0573], ["Si", 0.1662, 0.167, 0.058], ["Si", 0.3335, 0.5004, 0.0581], ["Si", 0.5007, 0.834, 0.0572], ["Si", 0.499, 0.333, 0.0579], ["Si", 0.6664, 0.6669, 0.0577], ["Si", 0.8331, 0.0006, 0.0578], ["Si", 0.666, 0.1663, 0.058], ["Si", 0.8338, 0.5007, 0.0584], ["Si", 0.9988, 0.8333, 0.0578], ["Si", 0.9998, 0.3334, 0.0575], ["C", 0.1667, 0.5, 0.0724], ["C", 0.3333, 0.8333, 0.0724], ["C", 0.1667, 1.0, 0.0724], ["C", 0.3333, 0.3333, 0.0724], ["C", 0.5, 0.6667, 0.0724], ["C", 0.5, 0.1667, 0.0724], ["C", 0.6667, 0.5, 0.0724], ["C", 0.8333, 0.8333, 0.0724], ["C", 0.6667, 1.0, 0.0724], ["C", 0.8333, 0.3333, 0.0724], ["C", 0.0, 0.6667, 0.0724], ["C", 0.0, 0.1667, 0.0724], ["Si", 0.1667, 0.5, 0.116], ["Si", 0.3333, 0.8333, 0.116], ["Si", 0.1667, 1.0, 0.116], ["Si", 0.3333, 0.3333, 0.116], ["Si", 0.5, 0.6667, 0.116], ["Si", 0.5, 0.1667, 0.116], ["Si", 0.6667, 0.5, 0.116], ["Si", 0.8333, 0.8333, 0.116], ["Si", 0.6667, 1.0, 0.116], ["Si", 0.8333, 0.3333, 0.116], ["Si", 0.0, 0.6667, 0.116], ["Si", 0.0, 0.1667, 0.116], ["C", 0.1667, 0.6667, 0.1305], ["C", 0.3333, 0.0, 0.1305], ["C", 0.1667, 0.1667, 0.1305], ["C", 0.3333, 0.5, 0.1305], ["C", 0.5, 0.8333, 0.1305], ["C", 0.5, 0.3333, 0.1305], ["C", 0.6667, 0.6667, 0.1305], ["C", 0.8333, 0.0, 0.1305], ["C", 0.6667, 0.1667, 0.1305], ["C", 0.8333, 0.5, 0.1305], ["C", 0.0, 0.8333, 0.1305], ["C", 0.0, 0.3333, 0.1305], ["Si", 0.1667, 0.6667, 0.174], ["Si", 0.3333, 0.0, 0.174], ["Si", 0.1667, 0.1667, 0.174], ["Si", 0.3333, 0.5, 0.174], ["Si", 0.5, 0.8333, 0.174], ["Si", 0.5, 0.3333, 0.174], ["Si", 0.6667, 0.6667, 0.174], ["Si", 0.8333, 0.0, 0.174], ["Si", 0.6667, 0.1667, 0.174], ["Si", 0.8333, 0.5, 0.174], ["Si", 0.0, 0.8333, 0.174], ["Si", 0.0, 0.3333, 0.174], ["C", 1.0, 0.5, 0.1883], ["C", 0.1667, 0.8333, 0.1883], ["C", 0.0, 0.0, 0.1883], ["C", 0.1667, 0.3333, 0.1883], ["C", 0.3333, 0.6667, 0.1883], ["C", 0.3333, 0.1667, 0.1883], ["C", 0.5, 0.5, 0.1883], ["C", 0.6667, 0.8333, 0.1883], ["C", 0.5, 1.0, 0.1883], ["C", 0.6667, 0.3333, 0.1883], ["C", 0.8333, 0.6667, 0.1883], ["C", 0.8333, 0.1667, 0.1883], ["Si", 1.0, 0.5, 0.2319], ["Si", 0.1667, 0.8333, 0.2319], ["Si", 0.0, 0.0, 0.2319], ["Si", 0.1667, 0.3333, 0.2319], ["Si", 0.3333, 0.6667, 0.2319], ["Si", 0.3333, 0.1667, 0.2319], ["Si", 0.5, 0.5, 0.2319], ["Si", 0.6667, 0.8333, 0.2319], ["Si", 0.5, 1.0, 0.2319], ["Si", 0.6667, 0.3333, 0.2319], ["Si", 0.8333, 0.6667, 0.2319], ["Si", 0.8333, 0.1667, 0.2319], ["C", 0.1667, 0.6667, 0.2465], ["C", 0.3333, 0.0, 0.2465], ["C", 0.1667, 0.1667, 0.2465], ["C", 0.3333, 0.5, 0.2465], ["C", 0.5, 0.8333, 0.2465], ["C", 0.5, 0.3333, 0.2465], ["C", 0.6667, 0.6667, 0.2465], ["C", 0.8333, 0.0, 0.2465], ["C", 0.6667, 0.1667, 0.2465], ["C", 0.8333, 0.5, 0.2465], ["C", 0.0, 0.8333, 0.2465], ["C", 0.0, 0.3333, 0.2465], ["H", 0.1667, 0.6667, 0.2711], ["H", 0.3333, 0.0, 0.2711], ["H", 0.1667, 0.1667, 0.2711], ["H", 0.3333, 0.5, 0.2711], ["H", 0.5, 0.8333, 0.2711], ["H", 0.5, 0.3333, 0.2711], ["H", 0.6667, 0.6667, 0.2711], ["H", 0.8333, 0.0, 0.2711], ["H", 0.6667, 0.1667, 0.2711], ["H", 0.8333, 0.5, 0.2711], ["H", 0.0, 0.8333, 0.2711], ["H", 0.0, 0.3333, 0.2711], ["O", 0.5479, 0.0181, 0.78], ["O", 0.3825, 0.6896, 0.896], ["O", 0.6192, 0.4029, 0.8616], ["Hf", 0.5052, 0.9897, 0.8256], ["Ti", 0.8211, 0.9307, 0.702], ["Ti", 0.6984, 0.1627, 0.6921], ["O", 0.2937, 0.8897, 0.8099], ["O", 0.0371, 0.6672, 0.7873], ["Hf", 0.5655, 0.7344, 0.8729], ["Hf", 0.6563, 0.1779, 0.9379], ["Ti", 0.553, 0.1659, 0.7604], ["O", 0.9355, 0.9419, 0.7337], ["O", 0.3352, 0.6614, 0.9627], ["O", 0.4666, 0.7794, 0.8366], ["O", 0.6685, 0.7378, 0.7204], ["O", 0.7437, 0.2028, 0.8962], ["O", 0.8212, 0.6438, 0.9613], ["O", 0.3342, 0.6452, 0.6689], ["O", 0.1236, 0.8636, 0.8647], ["Ti", 0.354, 0.9326, 0.7022], ["Ti", 0.0609, 0.4436, 0.8303], ["O", 0.4479, 0.2258, 0.7785], ["O", 0.3955, 0.4332, 0.7831], ["Hf", 0.4128, 0.6119, 0.8046], ["Hf", 0.8998, 0.2548, 0.7529], ["Hf", 0.9139, 0.5455, 0.702], ["O", 0.8263, 0.1727, 0.6645], ["O", 0.6973, 0.8439, 0.9611], ["O", 0.1034, 0.5881, 0.7192], ["O", 0.8122, 0.167, 0.9619], ["O", 0.1397, 0.6186, 0.8489], ["O", 0.9928, 0.2968, 0.8594], ["Ti", 0.7428, 0.7175, 0.8165], ["Ti", 0.0048, 0.6586, 0.939], ["Hf", 0.1654, 0.1831, 0.9351], ["O", 0.1625, 0.3486, 0.669], ["O", 0.3424, 0.2665, 0.8447], ["O", 0.9071, 0.8423, 0.9071], ["Ti", 0.4886, 0.6998, 0.6998], ["Hf", 0.6469, 0.4868, 0.9317], ["O", 0.5045, 0.0143, 0.9611], ["O", 0.0004, 0.0161, 0.9621], ["O", 0.1293, 0.8125, 0.9626], ["O", 0.2124, 0.844, 0.6711], ["O", 0.3516, 0.5356, 0.7201], ["O", 0.4489, 0.8342, 0.7134], ["O", 0.1486, 0.1675, 0.776], ["O", 0.238, 0.3732, 0.9053], ["O", 0.134, 0.6949, 0.9085], ["Ti", 0.2283, 0.789, 0.7758], ["O", 0.9989, 0.5158, 0.9623], ["O", 0.7617, 0.8347, 0.8492], ["O", 0.2673, 0.905, 0.7391], ["O", 0.2342, 0.4405, 0.8307], ["O", 0.7676, 0.0665, 0.7183], ["O", 0.0128, 0.0614, 0.8551], ["Ti", 0.8755, 0.4987, 0.7885], ["O", 0.0036, 0.4051, 0.7873], ["O", 0.9156, 0.85, 0.799], ["O", 0.8607, 0.0857, 0.7778], ["O", 0.3108, 0.1673, 0.962], ["Ti", 0.1747, 0.4823, 0.6985], ["O", 0.4977, 0.4999, 0.9619], ["O", 0.7005, 0.9249, 0.8991], ["Hf", 0.4329, 0.179, 0.8755], ["O", 0.6557, 0.8312, 0.6696], ["O", 0.8267, 0.3327, 0.7145], ["O", 0.1881, 0.3506, 0.9624], ["Ti", 0.8358, 0.9415, 0.9295], ["O", 0.7096, 0.5282, 0.7951], ["O", 0.8334, 0.5335, 0.9085], ["O", 0.8533, 0.649, 0.6711], ["O", 0.5224, 0.0204, 0.668], ["O", 0.745, 0.3077, 0.7692], ["Ti", 0.8215, 0.1141, 0.8746], ["O", 0.7101, 0.0614, 0.8423], ["O", 0.6222, 0.7081, 0.7835], ["O", 0.0947, 0.3307, 0.732], ["O", 0.8658, 0.4371, 0.8302], ["O", 0.4982, 0.487, 0.6694], ["O", 0.5834, 0.4492, 0.7315], ["O", 0.544, 0.5796, 0.8372], ["Ti", 0.9612, 0.8752, 0.866], ["O", 0.2433, 0.1428, 0.8958], ["O", 0.342, 0.1555, 0.6679], ["O", 0.5608, 0.5902, 0.9068], ["Hf", 0.5068, 0.3611, 0.8148], ["O", 0.6627, 0.3249, 0.6691], ["Ti", 0.2318, 0.7781, 0.8739], ["Ti", 0.2572, 0.3219, 0.7513], ["Hf", 0.4795, 0.3182, 0.6946], ["O", 0.5229, 0.1845, 0.8321], ["O", 0.5434, 0.276, 0.915], ["Hf", 0.3654, 0.5538, 0.9296], ["O", 0.6752, 0.3458, 0.9642], ["O", 0.3051, 0.6721, 0.7776], ["O", 0.5176, 0.1416, 0.7167], ["O", 0.9656, 0.1216, 0.9123], ["O", 0.0135, 0.4933, 0.6673], ["O", 0.854, 0.67, 0.8492], ["O", 0.9555, 0.9846, 0.6706], ["Hf", 0.1727, 0.2636, 0.8645], ["Ti", 0.6903, 0.6143, 0.7496], ["O", 0.8568, 0.6105, 0.7421], ["Ti", 0.8078, 0.4989, 0.8653], ["Ti", 0.9711, 0.0059, 0.7735], ["O", 0.3078, 0.2459, 0.7223], ["O", 0.4066, 0.9748, 0.8724]]}, "definitions": "The barrier for holes is the channel's valence edge less the insulator's, and that for electrons is the insulator's conduction edge less the channel's. By our own rule, the glass's valence edge passes over one filled level for every 20 anions, which in oxides usually puts it 0.2 to 0.7 eV under the highest, and with nitrogen can put it further. Its conduction edge passes over up to as many empty levels that are spread over fewer than ten atoms.", "run_times": ["r²SCAN and HSE06 on the channel's crystal (8 atoms): 8 s on 16 vCPUs (Intel Xeon).", "melt, quench and vibrations of the glass with PET-MAD, 6 runs (105 atoms): 894 to 1,101 s each on 4 vCPUs (Intel Xeon).", "r²SCAN relaxation of the glass in the DFT code, 6 runs (105 atoms): 194 to 494 s each on 16 vCPUs (AMD EPYC).", "levels of the glass in the DFT code, once with HSE06 and twice with dielectric-dependent PBE0, 6 runs (105 atoms): 345 to 821 s each on 16 vCPUs (AMD EPYC, Intel Xeon).", "melt and quench of the insulator on the channel with PET-MAD, 10 runs (276 atoms): 770 to 1,872 s each on 16 vCPUs (AMD EPYC, Intel Xeon).", "r²SCAN relaxation of the stack in the DFT code, 10 runs (372 atoms): 232 to 627 s each on 16 vCPUs (AMD EPYC, Intel Xeon)."]}